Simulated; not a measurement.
{"formula": "AuCl3", "space_group": "P2_1/c", "property": "relaxed structure and ground state", "method": {"name": "r²SCAN-L", "program": "VASP 6.6.1", "in_general": "The crystal is relaxed with density functional theory in VASP, a plane-wave PAW code, using r²SCAN-L, a meta-GGA functional that takes the density's Laplacian in place of the orbitals' kinetic energy, with spin. DFT starts from a learned potential's guess (PET-MAD or PET-OMat) where that lies near the starting structure, and from the starting structure too where the guess goes far. A few collinear magnetic orders are tried wherever a moment survives, and the relaxation keeps the starting symmetry unless such an order lowers it. All this is at 0 K, for perfectly ordered crystals, without zero-point energy, spin–orbit coupling, a Hubbard U or long-range dispersion forces. VASP gives the energies, forces and stresses, and our own optimiser moves the atoms and the cell, with the stress corrected for the finite cutoff. With moments it converges badly in VASP at these settings. In our tests on 16 small magnets a tenth of its runs failed, and only four crystals had a result after four or more hours on 16 CPUs. Four elements that it doesn't take here converged in it to energies that seem too low by over 0.1 eV per atom, and a compound could do the same.", "caveats": ["In our tests this functional took one or more elements, which it isn't run on, to energies that seem too low by over 0.1 eV per atom. A compound could do the same."]}, "values": {"volume_Å3_per_atom": 27.64, "density_g_per_cm3": 4.56, "formation_energy_eV_per_atom": -0.407, "band_gap_eV": 1.28, "least_direct_gap_eV": 1.36, "magnetic_order": "none"}, "structure": {"cell": {"a": 6.586, "b": 11.159, "c": 6.532, "beta": 112.89}, "sites": [["Au", "4e", 0.0331, 0.0873, 0.2323], ["Cl", "4e", 0.203, 0.6604, 0.1189], ["Cl", "4e", 0.2624, 0.0035, 0.0654], ["Cl", "4e", 0.325, 0.1699, 0.5133]], "relaxed_in": "r²SCAN-L", "starting_structure": "a measured one from the Crystallography Open Database", "before_relaxation": {"space_group": "P2_1/c", "cell": {"a": 6.57, "b": 11.04, "c": 6.44, "beta": 113.3}, "sites": [["Au", "4e", 0.0415, 0.0868, 0.2337], ["Cl", "4e", 0.18, 0.662, 0.105], ["Cl", "4e", 0.258, 0.003, 0.059], ["Cl", "4e", 0.335, 0.169, 0.509]]}}, "measured": ["Measured at an unlisted temperature: a = 6.570 Å, b = 11.040 Å, c = 6.440 Å and β = 113.30° (Clark et al., Acta Crystallographica, 1958; COD 2310075). The relaxed volume is 3.1% larger. In the measured cell, the relaxed fractional coordinates put every atom within 0.15 Å of its measured place."], "notes_on_the_results": {"notes": ["Relaxed AuCl₃: space group P2_1/c, 16 atoms in the primitive cell, 27.64 Å³ per atom, 4.56 g/cm³", "Neighbours: Au has 4 Cl at 2.27 to 2.38 Å [AuCl₄ square, angles 85 to 92°]. Cl1 has 1 Au at 2.28 Å. Cl2 has 2 Au at 2.37 and 2.38 Å (95° apart). Cl3 has 1 Au at 2.27 Å. The shortest Au–Au distance is 3.49 Å.", "The strongest bonds, judged by their lengths, form separate Au₂Cl₆ groups, and the shortest contact between those is Cl–Cl at 3.54 Å.", "DFT ends in this structure both from the starting structure and from a learned potential's guess.", "Formation energy: −0.407 eV per atom, from fcc Au (space group Fm-3m) and Cl₂ molecules.", "Magnetism: no moments survive from a start with parallel spins.", "Band gap (r²SCAN-L): 1.28 eV, indirect, from the zone-boundary point k = (0.5, 0, 0) to a point near k = (0.42, 0, −0.55). The least direct gap is 1.36 eV, at a point near k = (0.56, 0, −0.22). Here k is in the reciprocal axes of the conventional cell."]}, "run_times": {"this_calculation": ["VASP, r²SCAN-L single point, 2 runs (16 atoms, 12 k-points, spin-polarised, light settings): 4.2 to 4.9 min each on 4 vCPUs (Intel Xeon).", "The learned potential PET-OMat, finite-difference Hessian to precondition DFT's relaxation, 3 runs (16 atoms): 11 to 13 s each on 4 vCPUs (AMD EPYC), summing to 36 s.", "VASP, r²SCAN-L relaxation, 3 runs (16 atoms): from 7.5 min (12 k-points, 4 steps) to 10 min (48 k-points, 3 steps) on 16 vCPUs (AMD EPYC), summing to 27 min.", "VASP, r²SCAN-L single point with band energies (16 atoms, 20 k-points, bands at 144 k-points): 11 min on 16 vCPUs (AMD EPYC).", "Together these used 11 vCPU-hours."]}}